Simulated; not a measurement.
{"formula": "Ba4Sb2O9", "space_group": "P6_3/mmc", "property": "refractive index and optical absorption", "method": {"name": "r²SCAN by independent particles, moved to HSE06's gap, without excitons, local fields, phonons or spin–orbit coupling", "program": "dft", "known_error": "In our tests on 54 crystals with direct gaps over 1.2 eV, it missed the refractive index measured below the gap by 3% on average, while Abbe numbers were about a quarter too high, and absorption near the edge was often only half the measured."}, "notes": ["If p, d or f levels of Sb form a band edge, spin–orbit coupling mixes them, which can brighten a weak or forbidden transition, though not one that parity forbids, and can shrink the spread between polarisations.", "The remaining notes are on the crystal's structure and ground state.", "A real form can lie above another if it is made at high pressure or temperature. DFT can also misrank two forms, as r²SCAN puts rutile above anatase, and hcp Co above bcc.", "The gap in r²SCAN is typically 20 to 30% too narrow, by our tests."], "values": {"refractive_index_at_long_wavelengths": 1.85, "electronic_permittivity": 3.43, "refractive_index_at_589_nm": 1.88, "refractive_index_at_589_nm_by_polarisation": {"across c": 1.88, "along c": 1.89}, "birefringence_at_long_wavelengths": 0.007, "birefringence_at_589_nm": 0.009, "abbe_number": 40, "onset_of_direct_absorption_at_1_per_μm_eV": 5.21, "onset_above_band_gap_eV": 0.51, "onset_of_direct_absorption_at_10_per_μm_eV": 5.98, "direct_absorption_at_589_nm_per_μm": 0, "efficiency_of_an_ideal_solar_cell_0.5_μm_thick_by_direct_absorption_percent": 0.0}, "structure": {"cell": {"a": 6.022, "c": 16.862}, "sites": [["Ba", "2a", 0, 0, 0], ["Ba", "2b", 0, 0, 0.25], ["Ba", "4f", "1/3", "2/3", 0.1288], ["Sb", "4f", "1/3", "2/3", 0.6633], ["O", "6h", 0.5199, 0.0398, 0.25], ["O", "12k", 0.1712, 0.3424, 0.6104]], "relaxed_in": "r²SCAN", "starting_structure": "a calculated one from the Materials Project"}, "ground_state": {"method": "r²SCAN", "program": "dft", "energy_above_hull_meV_per_atom": 16, "magnetic_order": "none"}, "notes_on_the_results": {"notes": ["Every transition is moved up by 0.96 eV, which makes the least direct gap 4.70 eV, as in HSE06. That is also its band gap.", "The transition across r²SCAN's least direct gap, at Γ, is forbidden or nearly so: its Kane energy 2|p|²/m is under 0.01 eV. The first transition at that point whose mean Kane energy is 1 eV or more lies 0.48 eV higher.", "Direct absorption that is under 1 per μm, but can still matter in a thick piece, begins at the least direct gap of 4.70 eV.", "Some polarisation reaches 1 per μm at 5.18 eV, and at 5.31 eV all of them do, a spread of 0.13 eV. By axis, it is first reached at 5.31 eV across c and 5.18 eV along c.", "Up to 12 eV, the mean ε₂, smoothed by 0.1 eV, has peaks of 3.1 at 6.7 eV, 4.1 at 9.2 eV and 4.0 at 10.4 eV.", "The onsets share the error of HSE06's gap. In our tests on crystals other than halides to which it gave 4 to 6 eV, HSE06 missed 14 measured band gaps by 0.4 eV on average, nearly always too narrow, and 28 edges of absorption by as much, either way.", "The remaining notes are on the crystal's structure and ground state.", "The crystal lies 16 meV per atom above another structure of this formula, one built by analogy with a form of Ba₄Ta₂O₉, in space group P6_3/m."]}, "run_times": {"this_property": ["HSE06 single point with band energies (30 atoms, 18 k-points, bands at 2 k-points): 38 s on 16 vCPUs (AMD EPYC).", "r²SCAN single point with independent-particle optics (30 atoms, 50 k-points, 269 bands, k·p interpolation between the k-points): 2.4 min on 4 vCPUs (AMD EPYC).", "r²SCAN single point with independent-particle optics (30 atoms, 50 k-points, 1 k-point for the optics, 97 empty bands): 44 s on 4 vCPUs (AMD EPYC).", "Together these used 23 vCPU-minutes."]}}